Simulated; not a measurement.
{"material": "Au(001) on TiO₂(101) (rutile structure)", "family": "metal films on oxides and halides", "design": {"metal": "Au(001)", "substrate": "TiO2(101)"}, "interface": "Au(001) on TiO₂(101) (rutile structure)", "metal_structure": "fcc", "model": "A clean film on a clean face, at 0 K. It is strained to a common cell with at least six of its atoms to a layer, and never to a smaller one or a multiple of that, even where the two lattices match, so it usually meets the face at many different sites. The work of adhesion is the work to part them, or twice the metal's surface energy if that is less. The contact angle follows from it by the Young–Dupré equation.", "method": "r²SCAN+rVV10 with PAW at 450 eV, in the DFT code. The learned potential PET-MAD searched for the face's reconstruction and the film's placing, and DFT relaxed the lowest that it found, with the ceramic's lower half held and the film's outer layers rigid. There is no dipole correction. Each material's crystal and surface energy, and an insulator's band edges, were calculated once beforehand, and aren't among this design's timed runs.", "check_against_measurements": {"summary": "The work of adhesion was compared with published wetting, mostly read at second hand (Harding 1970, Ogino 1973, Li 1992, Gladkikh 2015, and others). Nearly all is of liquid drops, whose works were divided by 0.78, the median ratio of the liquids' measured tensions to the calculated surface energies. On 46 pairs, changes were 0.73 J/m² off, against 0.84 for predicting none, but changes of substrate alone were no better than predicting none, and Fe, Co and Ni on silica came out about 1 J/m² too low. So the least change is supported only for a change of metal. A single contact angle, fitted to all pairs, does better, at 0.60. Pairs that reacted in the laboratory were left out, though some are allowed here, such as Ti on MgO. The angle was not scored, and the height and the barrier are unchecked. Three pairs that were found later, on Y₂O₃ and BaTiO₃, were missed by 0.4 to 0.6 J/m², and leave those figures nearly as they are. Only 16 of the listed crystals were compared, so the rest are unchecked, as are films of Sb, Bi and compounds.", "properties": {"work of adhesion": {"bar": "missed, with an error in a change of 0.73 J/m² where at most 0.45 was allowed, and 73% of signs right where 80% were needed", "least_change_taken_as_resolved": "0.8 J/m²"}}, "failed": {"a work of adhesion's change between two substrates": "an error in a change of 0.68 J/m², against a bar of 0.45 and 0.60 for predicting no change"}}, "warnings": ["A barrier below about 1 eV may be no barrier at all, since r²SCAN's Fermi level stops near its own conduction edge, which lies up to 0.8 eV below HSE06's.", "There is no Hubbard U, and no spin unless the metal is a magnet, so electrons that pass to the oxide's cations are poorly described."], "work_of_adhesion_J_per_m2": 0.74, "work_to_part_J_per_m2": 0.74, "work_to_part_before_sides_relax_J_per_m2": 0.87, "work_to_part_by_PET_MAD_J_per_m2": 0.27, "given_back_as_sides_relax_J_per_m2": {"film": 0.03, "ceramic": 0.1}, "contact_angle_degrees": 118, "metal_surface_energy_J_per_m2": 1.39, "ceramic_surface_energy_mean_of_both_faces_J_per_m2": 1.44, "first_layer_above_highest_ceramic_atom_angstrom": 2.13, "first_layer_to_nearest_ceramic_atom": {"Au–O": {"least_angstrom": 2.31, "mean_angstrom": 2.57, "film_atoms": 6, "film_atoms_near_the_least": 4, "near_means_within_angstrom": 0.35}, "Au–Ti": {"least_angstrom": 3.18, "mean_angstrom": 3.28, "film_atoms": 6, "film_atoms_near_the_least": 6, "near_means_within_angstrom": 0.35}}, "in_the_top_angstrom_of_a_cell_of_the_bare_face": "2 O and 2 Ti", "area_angstrom2": 50.0, "film_principal_strains": [0.0539, -0.0598], "angle_as_laid_between_film_shortest_in_plane_bond_and_face_shortest_repeat_degrees": 0.0, "k_mesh": [5, 3, 1], "electron_barrier_with_HSE06_edges_eV": 0.61, "ceramic_HSE06_gap_on_its_mesh_eV": 3.39, "barrier_range_over_the_middle_atoms_eV": 0.37, "barrier_definition": "The bulk's HSE06 conduction edge, lined up on the electrostatic potential at the slab's middle atoms, less the slab's r²SCAN+rVV10 Fermi level. The range is the span of those atoms' line-ups. That span is between single sites of a thin, relaxed slab, and isn't the mean's error. In 173 test designs the innermost atoms alone moved the mean by at most about 0.25 eV.", "bulk_HSE06_and_r2SCAN_edges_seconds_on_16_CPUs": 7, "structure_relaxed_by_PET_MAD": {"cell_angstrom": [[-5.452, 0.0, 0.0], [0.0, -9.167, 0.0], [0.0, 0.0, 28.457]], "elements": ["O", "O", "O", "O", "Ti", "Ti", "Ti", "Ti", "O", "O", "O", "O", "O", "O", "O", "O", "Ti", "Ti", "Ti", "Ti", "O", "O", "O", "O", "O", "O", "O", "O", "Ti", "Ti", "Ti", "Ti", "O", "O", "O", "O", "O", "O", "O", "O", "Ti", "Ti", "Ti", "Ti", "O", "O", "O", "O", "Au", "Au", "Au", "Au", "Au", "Au", "Au", "Au", "Au", "Au", "Au", "Au", "Au", "Au", "Au", "Au", "Au", "Au", "Au", "Au", "Au", "Au", "Au", "Au"], "positions_angstrom": [[-4.374, -1.323, 5.5], [-4.374, -5.907, 5.5], [-1.648, -0.968, 5.5], [-1.648, -5.552, 5.5], [-3.099, -4.825, 6.308], [-3.099, -0.242, 6.308], [-0.374, -2.05, 6.308], [-0.374, -6.633, 6.308], [-2.025, -3.198, 6.947], [-2.025, -7.781, 6.947], [-4.751, -3.677, 6.947], [-4.751, -8.261, 6.947], [-0.508, -1.374, 7.987], [-0.508, -5.957, 7.987], [-3.234, -0.918, 7.987], [-3.234, -5.501, 7.987], [-4.836, -4.426, 8.648], [-4.836, -9.01, 8.648], [-2.11, -2.449, 8.649], [-2.11, -7.032, 8.649], [-3.622, -3.189, 9.462], [-3.622, -7.772, 9.462], [-0.896, -3.686, 9.462], [-0.896, -8.27, 9.462], [-2.092, -1.403, 10.455], [-2.087, -5.988, 10.455], [-4.818, -0.891, 10.455], [-4.814, -5.471, 10.451], [-0.871, -4.728, 11.234], [-0.885, -0.154, 11.242], [-3.611, -2.14, 11.238], [-3.597, -6.728, 11.23], [-5.217, -3.203, 11.939], [-5.218, -7.786, 11.917], [-2.49, -3.672, 11.916], [-2.497, -8.264, 11.935], [-3.694, -1.4, 12.978], [-3.705, -5.973, 12.963], [-0.967, -0.901, 12.972], [-0.979, -5.482, 12.968], [-2.633, -4.384, 13.567], [-2.637, -8.977, 13.593], [-5.359, -2.495, 13.602], [-5.358, -7.068, 13.564], [-1.352, -3.268, 14.417], [-1.356, -7.825, 14.41], [-4.084, -3.644, 14.428], [-4.074, -8.19, 14.412], [-6.844, -13.538, 16.747], [-6.85, -10.391, 16.738], [-6.85, -16.494, 16.746], [-9.572, -13.599, 16.712], [-9.575, -10.428, 16.736], [-9.575, -16.536, 16.753], [-8.205, -15.022, 18.803], [-8.208, -11.974, 18.781], [-8.203, -8.908, 18.815], [-5.476, -15.02, 18.805], [-5.477, -11.97, 18.787], [-5.48, -8.906, 18.811], [-6.837, -13.491, 20.906], [-6.837, -10.435, 20.906], [-6.837, -16.546, 20.906], [-9.563, -13.491, 20.906], [-9.563, -10.435, 20.906], [-9.563, -16.546, 20.906], [-8.2, -15.019, 22.957], [-8.2, -11.963, 22.957], [-8.2, -8.908, 22.957], [-5.474, -15.019, 22.957], [-5.474, -11.963, 22.957], [-5.474, -8.908, 22.957]]}, "structure_relaxed_by_DFT": {"cell_angstrom": [[-5.452, 0.0, 0.0], [0.0, -9.167, 0.0], [0.0, 0.0, 28.457]], "elements": ["O", "O", "O", "O", "Ti", "Ti", "Ti", "Ti", "O", "O", "O", "O", "O", "O", "O", "O", "Ti", "Ti", "Ti", "Ti", "O", "O", "O", "O", "O", "O", "O", "O", "Ti", "Ti", "Ti", "Ti", "O", "O", "O", "O", "O", "O", "O", "O", "Ti", "Ti", "Ti", "Ti", "O", "O", "O", "O", "Au", "Au", "Au", "Au", "Au", "Au", "Au", "Au", "Au", "Au", "Au", "Au", "Au", "Au", "Au", "Au", "Au", "Au", "Au", "Au", "Au", "Au", "Au", "Au"], "positions_angstrom": [[-4.374, -1.323, 5.5], [-4.374, -5.907, 5.5], [-1.648, -0.968, 5.5], [-1.648, -5.552, 5.5], [-3.099, -4.825, 6.308], [-3.099, -0.242, 6.308], [-0.374, -2.05, 6.308], [-0.374, -6.633, 6.308], [-2.025, -3.198, 6.947], [-2.025, -7.781, 6.947], [-4.751, -3.677, 6.947], [-4.751, -8.261, 6.947], [-0.508, -1.374, 7.987], [-0.508, -5.957, 7.987], [-3.234, -0.918, 7.987], [-3.234, -5.501, 7.987], [-4.836, -4.426, 8.648], [-4.836, -9.01, 8.648], [-2.11, -2.449, 8.649], [-2.11, -7.032, 8.649], [-3.622, -3.189, 9.462], [-3.622, -7.772, 9.462], [-0.896, -3.686, 9.462], [-0.896, -8.27, 9.462], [-2.096, -1.413, 10.424], [-2.076, -5.997, 10.426], [-4.821, -0.882, 10.424], [-4.802, -5.461, 10.426], [-0.856, -4.691, 11.223], [-0.93, -0.145, 11.227], [-3.659, -2.156, 11.233], [-3.582, -6.761, 11.218], [-5.225, -3.172, 11.933], [-5.224, -7.773, 11.891], [-2.495, -3.684, 11.896], [-2.502, -8.291, 11.927], [-3.668, -1.396, 12.941], [-3.675, -5.985, 12.93], [-0.944, -0.904, 12.939], [-0.949, -5.473, 12.929], [-2.63, -4.422, 13.546], [-2.633, -9.03, 13.638], [-5.361, -2.432, 13.657], [-5.355, -7.037, 13.536], [-1.343, -3.28, 14.377], [-1.358, -7.798, 14.327], [-4.084, -3.667, 14.342], [-4.072, -8.186, 14.358], [-6.87, -13.6, 16.526], [-6.97, -10.342, 16.393], [-6.863, -16.481, 16.588], [-9.598, -13.585, 16.554], [-9.697, -10.438, 16.398], [-9.588, -16.466, 16.565], [-8.219, -15.007, 18.594], [-8.255, -11.929, 18.509], [-8.257, -8.94, 18.542], [-5.493, -15.011, 18.595], [-5.536, -11.931, 18.506], [-5.525, -8.939, 18.544], [-6.861, -13.49, 20.617], [-6.861, -10.435, 20.617], [-6.861, -16.546, 20.617], [-9.586, -13.49, 20.617], [-9.586, -10.435, 20.617], [-9.586, -16.546, 20.617], [-8.224, -15.018, 22.667], [-8.224, -11.962, 22.667], [-8.224, -8.907, 22.667], [-5.498, -15.018, 22.667], [-5.498, -11.962, 22.667], [-5.498, -8.907, 22.667]]}, "run_times": ["search of a film's placings with PET-MAD (72 atoms): 49 s on 16 vCPUs (AMD EPYC).", "r²SCAN+rVV10 relaxation of a slab, 5 runs (24 to 72 atoms): 40 to 412 s each on 16 vCPUs (AMD EPYC).", "r²SCAN+rVV10 levels of a slab (72 atoms): 86 s on 16 vCPUs (AMD EPYC)."]}